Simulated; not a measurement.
{"formula": "Na2ScSbS4", "space_group": "Imma", "property": "refractive index and optical absorption", "method": {"name": "r²SCAN by independent particles, moved to HSE06's gap, without excitons, local fields, phonons or spin–orbit coupling", "program": "dft", "known_error": "In our tests on 54 crystals with direct gaps over 1.2 eV, it missed the refractive index measured below the gap by 3% on average, while Abbe numbers were about a quarter too high, and absorption near the edge was often only half the measured."}, "notes": ["If p, d or f levels of Sb form a band edge, spin–orbit coupling mixes them, which can brighten a weak or forbidden transition, though not one that parity forbids.", "The onsets share the error of HSE06's gap. In our tests on 150 semiconductors to which it gave 1 to 4 eV, HSE06 missed the measured gap by 0.3 eV on average, and was up to about 1 eV too narrow in ionic ones.", "Coordinates of k are in the reciprocal axes of the conventional cell.", "The remaining notes are on the crystal's structure and ground state.", "The gap in r²SCAN is typically 20 to 30% too narrow, by our tests."], "structure": {"cell": {"a": 7.754, "b": 7.909, "c": 11.111}, "sites": [["Na", "4a", 0, 0, 0], ["Na", "4c", 0.25, 0.25, 0.25], ["Sc", "4d", 0.25, 0.25, 0.75], ["Sb", "4b", 0, 0, 0.5], ["S", "8h", 0, 0.0246, 0.7449], ["S", "8i", 0.2437, 0.25, 0.5146]], "relaxed_in": "r²SCAN", "starting_structure": "a calculated one from the Alexandria database"}, "values": {"refractive_index_at_long_wavelengths": 2.7, "electronic_permittivity": 7.31, "refractive_index_at_589_nm": 3.03, "refractive_index_at_589_nm_by_polarisation": {"along a": 2.98, "along b": 3.06, "along c": 3.06}, "birefringence_at_long_wavelengths": 0.065, "birefringence_at_589_nm": 0.086, "abbe_number": null, "onset_of_direct_absorption_at_1_per_μm_eV": 2.7, "onset_above_band_gap_eV": 0.76, "onset_of_direct_absorption_at_10_per_μm_eV": 2.82, "direct_absorption_at_589_nm_per_μm": 0, "efficiency_of_an_ideal_solar_cell_0.5_μm_thick_by_direct_absorption_percent": 6.4}, "ground_state": {"method": "r²SCAN", "program": "dft", "energy_above_hull_meV_per_atom": 38, "magnetic_order": "none"}, "notes_on_the_results": {"notes": ["Every transition is moved up by 0.61 eV, which makes the least direct gap 2.30 eV, as in HSE06. The band gap in HSE06 is 1.94 eV, and without phonons nothing is absorbed between the two.", "The transition across r²SCAN's least direct gap, at the zone-boundary point k = (0, 0, 1), is weak: its Kane energy 2|p|²/m is 0.01 eV, as a mean over polarisations (0.00 along a, 0.04 along b and 0.00 along c). The first transition at that point whose mean Kane energy is 1 eV or more lies 0.41 eV higher.", "Direct absorption that is under 1 per μm, but can still matter in a thick piece, begins at the least direct gap of 2.30 eV.", "The polarisations' onsets lie close together: their spread, from where one reaches 1 per μm to where all do, is 0.07 eV.", "Up to 9 eV, the mean ε₂, smoothed by 0.1 eV, has peaks of 9.1 at 3.1 eV, 6.6 at 3.8 eV, 12 at 4.8 eV and 11 at 5.7 eV.", "The mean index rises by 0.4292 from 656 to 486 nm, for an Abbe number of 4.7, which doesn't count, since the crystal absorbs at or near those wavelengths.", "Sunlight (AM1.5G) offers 16.0 mA/cm² above the band gap of 1.94 eV, of which a film 500 nm thick on a mirror, with no reflection at its front, absorbs 4.3 by direct transitions. With only the radiative loss of a perfect absorber with that gap, a film's efficiency would be 6.4%. With so indirect a gap a real film also absorbs with a phonon's help, as silicon does, and could be far more efficient.", "Spin–orbit coupling, which is left out, narrows the band gap by 0.06 eV, but hardly changes the least direct one."]}, "run_times": {"this_property": ["HSE06 single point with band energies (16 atoms, 3×3×3 k-mesh, bands at 7 k-points): 38 s on 16 vCPUs (Intel Xeon).", "r²SCAN single point with independent-particle optics (16 atoms, 48 k-points, 143 bands, k·p interpolation between the k-points): 2.3 min on 4 vCPUs (Intel Xeon).", "r²SCAN single point with independent-particle optics (16 atoms, 48 k-points, 1 k-point for the optics, 37 empty bands): 31 s on 4 vCPUs (Intel Xeon).", "Together these used 21 vCPU-minutes."]}}